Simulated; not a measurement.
{"formula": "SrBeGeO4", "space_group": "I-4", "property": "Bader charges", "method": {"name": "r²SCAN, with Bader's analysis of the density", "program": "our DFT code", "known_error": "In our tests on over 100 crystals, our DFT code's and VASP's mean charges of an element differed by 0.01 e in the median, and by about 0.3 e at most, in perchlorates, where our DFT code's match a calculation with all the electrons."}, "notes": ["A Bader charge is not an oxidation state: in a salt it's usually smaller, and in an alloy it also counts how the atoms share the space.", "Our own script averages the atoms' charges, and gives any maximum of the density on a bond between two like atoms of a non-metal or metalloid to those atoms.", "The remaining notes are on the crystal's structure and ground state.", "The gap in r²SCAN is typically 20 to 30% too narrow, by our tests."], "structure": {"cell": {"a": 5.146, "c": 7.005}, "sites": [["Sr", "2a", 0, 0, 0], ["Be", "2c", 0, 0.5, 0.25], ["Ge", "2b", 0, 0, 0.5], ["O", "8g", 0.1287, 0.2521, 0.361]], "relaxed_in": "r²SCAN", "starting_structure": "a calculated one from the Alexandria database"}, "values": {"mean_charges_e": {"Sr": 1.66, "Be": 1.76, "Ge": 2.46, "O": -1.47}, "mean_basin_volumes_Å3": {"Sr": 17.4, "Be": 1.4, "Ge": 7.8, "O": 16.4}}, "ground_state": {"method": "r²SCAN", "program": "our DFT code", "energy_above_hull_meV_per_atom": 18, "magnetic_order": "none"}, "run_times": {"this_property": ["Our DFT code, r²SCAN single point with Bader charges (7 atoms, 432 k-points): 16 s on 4 vCPUs (Intel Xeon)."]}}